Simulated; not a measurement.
{"formula": "Sr2N2S", "space_group": "C2/c", "property": "effective masses", "method": {"name": "r²SCAN without spin–orbit coupling or phonons, as the bare bands' conductivity masses, averaged over each edge's carriers at 300 K", "program": "The DFT code and BoltzTraP2 26.3.1", "known_error": "We have no test on magnets or on bands as narrow as its holes', whose masses depend strongly on the functional, and whose real carriers often hop as small polarons."}, "notes": ["A carrier's mass is the harmonic mean over directions.", "The distance to the next band is the least at one k-point, among the states within 0.1 eV of the edge.", "The masses are averaged over magnetic domains.", "The moments are held in their order, which a real crystal may have lost at 300 K. Another order, even of nearly the same energy, can halve or double a heavy mass.", "The remaining notes are on the crystal's structure and ground state.", "r²SCAN can choose the wrong magnetic order, or give one to a crystal that really has none."], "caution": "Some of these results are doubtful; see the notes after them.", "values": {"electron_mass_mₑ": 1.3, "electron_masses_by_direction_mₑ": {"along b": 1.0, "at 3° from the normal to the bc plane": 1.2, "at 3° from c": 2.3}, "electron_density_of_states_mass_mₑ": 1.6, "effective_density_of_conduction_states_at_300_K_per_cm3": 4.8e+19, "distance_to_the_next_conduction_band_of_its_spin_eV": 0.04, "hole_mass_mₑ": 3.0, "hole_masses_by_direction_mₑ": {"at 16° from c": 2.0, "along b": 2.5, "at 16° from the normal to the bc plane": 9.5}, "hole_density_of_states_mass_mₑ": 4.8, "effective_density_of_valence_states_at_300_K_per_cm3": 2.7e+20, "distance_to_the_next_valence_band_of_its_spin_eV": 0.16}, "structure": {"cell": {"a": 14.06, "b": 4.204, "c": 7.16, "beta": 103.03}, "sites": [["Sr", "8f", 0.1293, 0.2182, 0.1393], ["N", "8f", 0.2268, 0.3558, 0.5317], ["S", "4e", 0, 0.7298, 0.25]], "relaxed_in": "r²SCAN", "starting_structure": "a calculated one from the Alexandria database"}, "ground_state": {"method": "r²SCAN", "program": "dft", "energy_above_hull_meV_per_atom": 40, "magnetic_order": "antiferromagnetic"}, "notes_on_the_results": {"notes": ["The gap of these bands, 0.78 eV, is well under HSE06's, 1.64, so their edges may be other states than the real ones, or have other shapes.", "The magnetic cell is twice as large as the crystal's primitive cell. That folds the bands, so the next band can be the same one, brought from another wavevector.", "The remaining notes are on the crystal's structure and ground state.", "In its magnetic order, a distortion shifts atoms by up to 0.02 Å, which is averaged out in the structure that is given.", "Where a spin is spread over several atoms, as here, the gap in r²SCAN was typically about half of HSE06's in our tests."]}, "run_times": {"this_property": ["r²SCAN single point with band energies, 6 runs (20 atoms, 144 k-points, spin-polarised): from 35 s (bands at 1 k-point) to 2.1 min (bands at 320 k-points) on 16 vCPUs (AMD EPYC), summing to 8.8 min.", "BoltzTraP2, band interpolation and Boltzmann transport (20 atoms, 14 bands, 588 irreducible k-points): 7 s on 4 vCPUs (Intel Xeon).", "Together these used 2.3 vCPU-hours."]}}